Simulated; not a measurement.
{"formula": "Li4Pa3PuSe8", "space_group": "R-3m", "property": "band gap", "method": {"name": "HSE06, without phonons or spin–orbit coupling", "program": "dft", "known_error": "In our tests HSE06 left no gap in two magnets that are measured to have one of about 1 eV or more."}, "notes": ["The calculation keeps the crystal's symmetry, so it could miss a gap that needs orbitals or charges to order, or atoms to pair.", "The remaining notes are on the crystal's structure and ground state.", "Few compounds of Pa have been made, so a missing competing phase is likelier than usual.", "A partly filled 5f shell has several states in r²SCAN, and a calculation can end in one that is up to 0.1 eV per atom above the lowest, with another gap and another ranking of the magnetic orders.", "The ground state's moments on protactinium and plutonium are the spins alone, without the orbital moments that spin–orbit coupling brings. The real moments on protactinium and plutonium, and their order, may be quite different, or they may vanish.", "r²SCAN puts the filled 5f levels of protactinium and plutonium too high and the empty ones too low, so the real gap may be much wider than r²SCAN's.", "r²SCAN can choose the wrong magnetic order, or give one to a crystal that really has none."], "caution": "Some of these results are doubtful; see the notes after them.", "structure": {"cell": {"a": 8.058, "c": 20.109}, "sites": [["Li", "3a", 0, 0, 0], ["Li", "9e", 0.5, 0, 0], ["Pa", "9d", 0.5, 0, 0.5], ["Pu", "3b", 0, 0, 0.5], ["Se", "6c", 0, 0, 0.2549], ["Se", "18h", 0.1644, 0.8356, 0.0793]], "relaxed_in": "r²SCAN", "starting_structure": "a calculated one from the Alexandria database"}, "values": {"band_gap_eV": 0.0}, "ground_state": {"method": "r²SCAN", "program": "dft", "energy_above_hull_meV_per_atom": 29, "band_gap_eV": 0.08, "band_gap_with_spin_orbit_eV": 0.0, "magnetic_order": "antiferromagnetic"}, "notes_on_the_results": {"notes": ["The valence and conduction bands overlap, by at least 0.35 eV.", "HSE06's state is the lower of two that were found with the d or f orbitals filled differently, by 6 meV per atom."]}, "run_times": {"this_property": ["HSE06 single point with band energies, 2 runs (32 atoms, 16 k-points, bands at 4 k-points, spin-polarised): 34 to 54 min each on 32 vCPUs (Intel Xeon).", "PBEsol+U single point, 3 runs (32 atoms, 4 k-points, spin-polarised): 56 s to 1.8 min each on 4 vCPUs (Intel Xeon), summing to 3.7 min.", "PBEsol+U search for the lowest filling of the orbitals (32 atoms, 4 k-points, spin-polarised, light settings): 4.5 min on 4 vCPUs (Intel Xeon).", "HSE06 single point with band energies, with its SCF unconverged, 4 runs (32 atoms, 16 k-points, bands at 4 k-points, spin-polarised): 11 to 18 min each on 32 vCPUs (Intel Xeon), summing to 57 min.", "Together these used 78 vCPU-hours."]}}